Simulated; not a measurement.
{"formula": "Sb2O2(SO4)", "space_group": "P2_12_12", "property": "Pockels effect", "method": {"name": "r²SCAN perturbation theory for χ⁽²⁾, the Raman tensors and the Born charges, and r²SCAN+rVV10 finite displacements for the vibrations at Γ, in a clamped cell at 0 K and at low optical frequency", "program": "The DFT code, with our own scripts for combining those by Veithen, Gonze and Ghosez's formula", "known_error": "In our tests on ten bulk crystals with gaps over 1.5 eV in r²SCAN, a main entry was typically 16% from the measured one and 0.6 to 1.3 times it, but three or four times off against films of AlN and GaN, and other entries were rougher."}, "notes": ["r is in Voigt's notation, with x, y and z along a, b and c. Symmetry gives the entries that aren't listed, and all change sign in the inverted crystal.", "Each largest value is over all polarisations of the light and directions of the field. The field's sense, which isn't given, is the one that makes r positive, and its parts' signs follow that.", "A field E changes the refractive index n by −n³rE/2.", "The values leave out spin–orbit coupling.", "The remaining notes are on the crystal's structure and ground state.", "The gap in r²SCAN+rVV10 is typically 20 to 30% too narrow, by our tests.", "With spin–orbit coupling a gap in r²SCAN+rVV10 is usually too narrow, so it needn't be nearer the real one than the gap without."], "values": {"largest_r_pm_per_V": 3.66, "largest_n3r_pm_per_V": 24.4, "largest_n3r_over_the_permittivity_along_the_field_pm_per_V": 2.16, "of_the_largest_r": {"light_polarised": "at θ = 45° from z and φ = 90° from x", "field": "along a", "electrons_part_pm_per_V": 0.31, "ions_part_pm_per_V": 3.35, "clamped_permittivity_along_the_field": 11.4, "vibrations_that_give_most": [{"frequency_cm-1": 123, "part_pm_per_V": 1.68, "kinetic_energy": "53% on O, 26% on Sb and 21% on S"}, {"frequency_cm-1": 90, "part_pm_per_V": 1.36, "kinetic_energy": "75% on Sb and 24% on O"}]}, "of_the_largest_n3r_over_the_permittivity": {"light_polarised": "at θ = 50° from z and φ = 76° from x", "field": "at θ = 56° from z and φ = 4° from x", "refractive_index": 1.889, "r_pm_per_V": 3.07, "electrons_part_pm_per_V": 0.29, "ions_part_pm_per_V": 2.78, "clamped_permittivity_along_the_field": 9.57, "vibrations_that_give_most": [{"frequency_cm-1": 123, "part_pm_per_V": 1.32, "kinetic_energy": "53% on O, 26% on Sb and 21% on S"}, {"frequency_cm-1": 90, "part_pm_per_V": 1.07, "kinetic_energy": "75% on Sb and 24% on O"}]}, "r_pm_per_V": {"r41": -3.66, "r52": -3.36, "r63": -0.94}, "electrons_parts_pm_per_V": {"r41": -0.31, "r52": -0.32, "r63": -0.27}, "ions_parts_pm_per_V": {"r41": -3.35, "r52": -3.04, "r63": -0.67}, "refractive_indices_for_light_polarised": {"along a": 1.93, "along b": 1.954, "along c": 1.811}}, "structure": {"cell": {"a": 4.993, "b": 10.84, "c": 4.956}, "sites": [["Sb", "4c", 0.1338, 0.3143, 0.2059], ["S", "2a", 0, 0, 0.191], ["O", "4c", 0.0073, 0.7497, 0.8648], ["O", "4c", 0.0433, 0.1089, 0.3636], ["O", "4c", 0.239, 0.9824, 0.0154]], "relaxed_in": "r²SCAN+rVV10", "starting_structure": "a guess, made by putting other elements into another crystal's structure, and relaxing or resizing it with learned potentials"}, "ground_state": {"method": "r²SCAN+rVV10", "program": "dft", "energy_above_hull_meV_per_atom": 0, "magnetic_order": "none"}, "notes_on_the_results": {"notes": ["The electrons' response keeps r²SCAN's own gap, which is about 4.5 eV on its k-mesh, though a mesh can miss the band edges. The cell is clamped, as above its acoustic resonances, so the part that a piezoelectric strain adds is left out.", "The product n³r is largest for about the same light and field as r."]}, "run_times": {"this_property": ["r²SCAN DFPT Raman tensors and χ⁽²⁾ with their ground state (18 atoms, 32 k-points, further k-points of its own for the field's response): 45 s on 16 vCPUs (AMD EPYC).", "r²SCAN+rVV10 finite-difference Γ-point phonons with their ground state (18 atoms, 48 k-points): 2.1 min on 16 vCPUs (AMD EPYC).", "r²SCAN DFPT permittivity and Born charges with their ground state (18 atoms, 48 k-points, further k-points of its own for the field's response): 16 s on 16 vCPUs (AMD EPYC).", "Together these used 50 vCPU-minutes."]}}